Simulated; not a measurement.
{"formula": "AgZnFeF6", "space_group": "P-31c", "property": "electronic permittivity and Born charges", "method": {"name": "HSE06 perturbation theory, with the ions held, on the structure from r²SCAN+U (U = 2.5 eV on Fe), in its magnetic order and averaged over that order's domains", "program": "dft", "known_error": "In our tests of HSE06 on 15 magnetic insulators, beside four in which it gave no value or didn't finish, the electronic permittivity was typically 6% from the measured one, and no crystal's mean error was much over 10%, except in two compounds of Eu, whose values were 20 and 51% too high."}, "notes": ["The indices and the reflectance, at normal incidence, hold well below the gap and above the vibrations, and the polarisability is by Clausius and Mossotti's relation. A single permittivity is a mean over directions, and the single index and the reflectance follow from the mean electronic permittivity. The principal indices are listed lowest first, and the birefringence is their spread.", "Tensors have x along a and y in the plane of a and b, and a Born tensor is that of the atom at its site's listed position, with a row for each direction of the field.", "The structure's stability wasn't tested in HSE06.", "The remaining notes are on the crystal's structure and ground state.", "In our tests on five chlorides and bromides, the gap in r²SCAN with a U was up to 1.5 eV too narrow. We have tested no fluoride, whose gap may be several eV too narrow.", "r²SCAN+U can choose the wrong magnetic order, or give one to a crystal that really has none."], "structure": {"cell": {"a": 5.319, "c": 10.102}, "sites": [["Ag", "2b", 0, 0, 0], ["Zn", "2c", "1/3", "2/3", 0.25], ["Fe", "2d", "2/3", "1/3", 0.25], ["F", "12i", 0.0119, 0.3786, 0.6441]], "relaxed_in": "r²SCAN+U (U = 2.5 eV on Fe)", "starting_structure": "a calculated one from the Alexandria database"}, "values": {"electronic_permittivity": 2.44, "refractive_index": 1.56, "principal_refractive_indices": [1.532, 1.577, 1.577], "birefringence": 0.045, "reflectance_below_the_gap": 0.048, "electronic_polarisability_Å3_per_formula_unit": 9.58, "electronic_permittivity_tensor": [[2.49, 0, 0], [0, 2.49, 0], [0, 0, 2.35]], "born_charges_e": [{"site": "Ag", "mean": 1.39, "tensor": [[1.34, -0.03, 0], [0.03, 1.34, 0], [0, 0, 1.48]]}, {"site": "Zn", "mean": 2.23, "tensor": [[2.49, 0, 0], [0, 2.49, 0], [0, 0, 1.71]]}, {"site": "Fe", "mean": 3.32, "tensor": [[3.54, 0, 0], [0, 3.54, 0], [0, 0, 2.89]]}, {"site": "F", "mean": -1.16, "tensor": [[-1.23, -0.24, 0.05], [-0.3, -1.23, -0.39], [0.02, -0.4, -1.01]]}]}, "ground_state": {"method": "r²SCAN+U", "program": "dft", "energy_above_hull_meV_per_atom": 31, "magnetic_order": "antiferromagnetic"}, "run_times": {"this_property": ["HSE06 single point (36 atoms, 8 k-points, spin-polarised): 45 s on 16 vCPUs (AMD EPYC).", "HSE06 DFPT permittivity and Born charges with their ground state (36 atoms, 8 k-points, further k-points of its own for the field's response, spin-polarised): 9.4 min on 32 vCPUs (AMD EPYC).", "Together these used 5.2 vCPU-hours."]}}